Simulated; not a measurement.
{"formula": "Sc2CoAgC", "space_group": "P4/mmm", "property": "electric field gradients and quadrupole couplings", "method": {"name": "r²SCAN", "program": "dft", "known_error": "In our tests on 74 crystals, none a known magnet or with a U, 83 quadrupole couplings lay typically 10% from the measured ones, but small ones can be far off, and in four salts with nearly degenerate d orbitals Fe's Mössbauer splittings were mostly 1.6 to 3 times too large."}, "notes": ["The gradients are for atoms at rest. Vzz is the tensor's principal value of largest size. A coupling is the size of eQVzz/h, for the isotope's tabulated quadrupole moment Q (Stone, IAEA, INDC(NDS)-0833, 2021).", "The gradients are those of the magnetic state, whose order, uneven filling of the orbitals or slight distortion can give a site a gradient or an asymmetry that the structure's symmetry forbids. Where it makes a site's atoms differ, the largest is given. An NQR line leaves out the hyperfine field of that order, which would split it.", "The remaining notes are on the crystal's structure and ground state.", "r²SCAN puts the magnetic metals Cr, Fe and Co too low in energy beside many of their compounds, so one that has been made can seem unstable, most of all where that element is among its competing phases.", "r²SCAN can give a metal moments that are too large, or that the real one lacks, and can choose the wrong order."], "caution": "Some of these results are doubtful; see the notes after them.", "values": {"sites": {"Sc": {"Vzz_1e21_V_per_m2": -7.07, "asymmetry": 0.24, "Vzz_axis": "at right angles to c (towards a neighbouring C)", "isotope": "45Sc", "quadrupole_coupling_size_MHz": 37.6, "highest_NQR_line_MHz": 8.01}, "Co": {"Vzz_1e21_V_per_m2": -7.74, "asymmetry": 0.0, "isotope": "59Co", "quadrupole_coupling_size_MHz": 78.7, "highest_NQR_line_MHz": 16.9}, "Ag": {"Vzz_1e21_V_per_m2": -2.4, "asymmetry": 0.0}, "C": {"Vzz_1e21_V_per_m2": -2.21, "asymmetry": 0.0}}}, "structure": {"cell": {"a": 4.618, "c": 3.61}, "sites": [["Sc", "2e", 0, 0.5, 0.5], ["Co", "1a", 0, 0, 0], ["Ag", "1c", 0.5, 0.5, 0], ["C", "1b", 0, 0, 0.5]], "relaxed_in": "r²SCAN", "starting_structure": "a calculated one from the Open Quantum Materials Database"}, "ground_state": {"method": "r²SCAN", "program": "dft", "energy_above_hull_meV_per_atom": 16, "magnetic_order": "antiferromagnetic"}, "notes_on_the_results": {"notes": ["At Co, Ag and C, a coarser mesh of k-points may change the gradient by up to a quarter, or by 0.04 × 10²¹ V/m² where it is small."]}, "run_times": {"this_property": ["r²SCAN single point with electric field gradients, 3 runs (10 atoms, spin-polarised): from 22 s (1,210 k-points) to 97 s (2,592 k-points) on 16 vCPUs (AMD EPYC), summing to 2.7 min."]}}